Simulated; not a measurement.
{"formula": "Zn3Ga2Al", "space_group": "P6_3/mmc", "property": "electric field gradients and quadrupole couplings", "method": {"name": "r²SCAN", "program": "dft", "known_error": "In our tests on 74 crystals, 83 quadrupole couplings of various elements lay typically 10% from the measured ones, and within 25% four times in five, though small ones can be far off."}, "notes": ["The gradients are for atoms at rest. Vzz is the tensor's principal value of largest size. A coupling is the size of eQVzz/h, for the isotope's tabulated quadrupole moment Q (Stone, IAEA, INDC(NDS)-0833, 2021). A site's number counts its element's sites in the structure's order."], "caution": "Some of these results are doubtful; see the notes after them.", "structure": {"cell": {"a": 2.797, "c": 27.89}, "sites": [["Zn", "2a", 0, 0, 0], ["Zn", "4f", "1/3", "2/3", 0.1677], ["Ga", "4f", "1/3", "2/3", 0.5836], ["Al", "2b", 0, 0, 0.25]], "relaxed_in": "r²SCAN", "starting_structure": "a calculated one from the Alexandria database"}, "values": {"sites": {"Zn1": {"Vzz_1e21_V_per_m2": 0.9, "asymmetry": 0.0, "isotope": "67Zn", "quadrupole_coupling_size_MHz": 2.67, "highest_NQR_line_MHz": 0.801}, "Zn2": {"Vzz_1e21_V_per_m2": 0.1, "asymmetry": 0.0, "isotope": "67Zn", "quadrupole_coupling_size_MHz": 0.289, "highest_NQR_line_MHz": 0.087}, "Ga": {"Vzz_1e21_V_per_m2": -0.04, "asymmetry": 0.0, "isotope": "69Ga", "quadrupole_coupling_size_MHz": 0.173, "highest_NQR_line_MHz": 0.087}, "Al": {"Vzz_1e21_V_per_m2": 0.73, "asymmetry": 0.0, "Vzz_axis": "along c", "isotope": "27Al", "quadrupole_coupling_size_MHz": 2.6, "highest_NQR_line_MHz": 0.781}}}, "ground_state": {"method": "r²SCAN", "program": "dft", "energy_above_hull_meV_per_atom": 95, "magnetic_order": "none"}, "notes_on_the_results": {"notes": ["At Al, a coarser mesh of k-points changes the gradient by 6%.", "By Löwdin's projections, Al's p orbital along the axis of Vzz holds 1.06 electrons, and the two across it 0.77 each on average. These counts move charge from anions to cations, so they compare only between sites with like neighbours, and to about 0.03 electron. In our tests such counts followed large changes of a gradient, but not always those of about 10%.", "At Zn1, Zn2 and Ga, a coarser mesh of k-points may change the gradient by up to a quarter, or by 0.04 × 10²¹ V/m² where it is small."]}, "run_times": {"this_property": ["r²SCAN single point with electric field gradients (12 atoms, 1,587 k-points): 18 s on 16 vCPUs (Intel Xeon).", "r²SCAN single point with electric field gradients (12 atoms, 648 k-points): 42 s on 4 vCPUs (Intel Xeon).", "r²SCAN single point (12 atoms, 648 k-points): 57 s on 4 vCPUs (Intel Xeon).", "Together these used 11 vCPU-minutes."]}}